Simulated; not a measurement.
{"formula": "PtTe", "space_group": "R-3m", "property": "sound speeds, the Debye temperature, and rough estimates of the thermal conductivity", "method": {"name": "Christoffel's equation for sound, starting from the crystal as relaxed in LDA", "program": "dft", "run_in": "LDA", "by_quantity": ["Debye temperature, longitudinal speed of sound, transverse speed of sound: LDA, from the elastic constants"], "in_general": "The elastic constants, from strained cells in the ground state's own method, give the speeds and the Debye temperature. Cahill's model gives the conductivity of a glass, and Slack's formula a rough one for the crystal, with no scattering calculated and the anharmonicity guessed from Poisson's ratio. In our test on 51 measured crystals, with r²SCAN's elastic constants, Slack's was typically off by a factor of 2.6, either way. The ground state's own program gives the stresses. Our own scripts fit the elastic constants to them, and apply the published formulas.", "caveats": ["LDA has no long-range dispersion forces, so any speed that rests on contacts between neutral layers, chains or molecules is unsure."]}, "notes": ["LDA has no long-range dispersion forces, so any speed that rests on contacts between neutral layers, chains or molecules is unsure."], "structure": {"cell": {"a": 3.935, "c": 19.691}, "sites": [["Pt", "6c", 0, 0, 0.1301], ["Te", "6c", 0, 0, 0.4011]], "relaxed_in": "LDA", "starting_structure": "a measured one from the Crystallography Open Database"}, "values": {"longitudinal_sound_speed_of_a_polycrystal_in_km/s": 3.14, "shear_sound_speed_of_a_polycrystal_in_km/s": 1.6, "Debye_mean_of_the_sound_speeds_in_km/s": 1.75, "highest_sound_speed_in_any_direction_in_km/s": 3.67, "lowest_sound_speed_in_any_direction_in_km/s": 1.26, "acoustic_impedance_of_a_polycrystal_in_MRayl": 38.2, "Debye_temperature_from_the_elastic_constants_in_K": 186, "least_lattice_thermal_conductivity_at_300_K_by_Cahill's_model_in_W/(m_K)": 0.43, "lattice_thermal_conductivity_at_300_K_by_Slack's_formula_in_W/(m_K)": null}, "notes_on_the_results": {"notes": ["Sound, from the elastic constants by the DFT code's LDA: in a polycrystal 3.14 km/s lengthwise and 1.60 in shear, from a bulk modulus of 78.3 GPa, a shear modulus of 31.1 GPa and a density of 12.17 g/cm³. Its acoustic impedance is 38.2 MRayl.", "The three waves' speeds in km/s are 3.55, 2.05 and 1.26 along a; 2.59, 1.65 and 1.65 along c. Over all directions they range from 1.26 to 3.67.", "Debye temperature: 186 K, from a mean speed of 1.75 km/s, which is over the single crystal's directions and weights the slowest waves most.", "Cahill's model gives 0.43 W/(m K) at 300 K for the conductivity that its lattice would have as a glass, which is roughly the least that it could have.", "In LDA it is a metal, whose electrons carry and scatter heat, so Slack's estimate is left out."]}, "run_times": {"this_calculation": ["LDA relaxation in a fixed cell for the elastic constants, 4 runs (4 atoms, 19×19×19 k-mesh): from 68 s to 1.8 min (both of those: 5 steps) on 16 vCPUs (AMD EPYC), summing to 6.2 min."]}}